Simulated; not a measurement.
{"material": "amorphous SiO₂/largely crystalline HfO₂ with an oxide layer of 50% Ce and 50% Po", "family": "dipole layers between amorphous silica and largely crystalline hafnia", "design": {"dopant": "Ce", "codopant": "Po", "share": 50}, "added_cations_1e14_per_cm2": {"Ce": 3.63, "Po": 3.63}, "method": "Learned potentials made this structure. NEP89 quenched the two films, and PET-MAD relaxed them, and then, with every mass set to 25 u, melted the middle of the stack at 5000 K, held it at 3200 K for 4.5 ps, cooled it to 1400 K in 9 ps and then to 100 K, and relaxed it. r²SCAN at 500 eV (PAW, Γ point, dipole correction) then relaxed it for up to 12 steps, towards 0.12 eV/Å. Atoms tagged 0 stayed where the potentials put them, and those tagged 2 moved as one body. The undoped stacks' and crystalline oxides' values were calculated beforehand in the DFT code, with the same PAW files. A threshold shift is the vacuum step of a blank, which is the same stack with a layer of HfO₂, less this stack's.", "check_against_measurements": "This method missed its check: for six elements, differences between mean shifts were 0.32 V off, where 0.25 was allowed and predicting no change gives 0.44. That supports a large change's direction, and not its size. The other quantities are unchecked. No measured shift was compared for Ce. No measured shift was compared for Po.", "limits": "There is no silicon channel, gate metal or fixed charge, and the layer was put at the interface by hand. The potentials have no explicit long-range electrostatics. PET-MAD's energies favour large dipoles more than r²SCAN's do, so it probably exaggerates differences between layers. The slab's free faces can set its gap. The melt's height is fixed by an assumed volume for each oxide, which the added thickness mostly repeats.", "note": "This is one small glass. Its step scatters from glass to glass by 0.6 to 1.2 V, depending on the layer, so only the mean of many is a prediction. A state's shares are as the DFT code divides it among the atoms, and another division would give other shares.", "zero_of_the_shifts": "The blank only adds HfO₂ to HfO₂, which should shift nothing, yet its vacuum step lies 0.26 ± 0.05 V from that of the stack with no layer, for an unknown cause. So the zero of these shifts is unsure by about that much, and those from the blank were mostly more negative than the measured ones.", "threshold_shift_of_all_cells_V": {"mean": -0.741, "standard_error": 0.06, "cells": 122, "mean_from_the_stack_with_no_layer": -0.474}, "r2SCAN": {"vacuum_step_hafnia_less_silica_eV": -0.392, "slab_gap_eV": 1.552, "highest_filled_state_shares": {"Si": 0.0, "O": 0.88, "Hf": 0.03, "Po": 0.05, "Ce": 0.04}, "lowest_empty_state_shares": {"Si": 0.0, "O": 0.04, "Hf": 0.0, "Po": 0.0, "Ce": 0.96}, "threshold_shift_V": -1.403, "largest_force_left_eV_per_angstrom": 0.407, "dopants": {"Ce": {"effective_coordination_number": 4.91, "oxygen_bond_angstrom": 2.217, "share_of_its_oxygens_on_Si": 0.05, "share_of_its_oxygens_on_Hf": 0.85}, "Po": {"effective_coordination_number": 4.12, "oxygen_bond_angstrom": 2.117, "share_of_its_oxygens_on_Si": 0.37, "share_of_its_oxygens_on_Hf": 0.68}}, "Si_O_Si_bridges": 44, "oxygens_on_one_Si": 8, "O_O_bonds": 0}, "structure_from_the_learned_potentials": {"cell_angstrom": [10.5, 10.5, 30.0], "elements": "Si O O Si O O Si O O O O O O O O O O O Si Si O Si O O O O Si Si O O Si O O Si Si O Si O Si Si O O O O Si Si O O O O O O O Si Si O O O Si Si Si O O Si O O O Si O O O Si O O O O Hf O O O O Hf O O O O Hf O O O O O O Hf O Hf O O Hf O O O O Hf Hf Hf Hf Hf O Hf Hf Hf Hf O Hf Hf Hf O Hf O O O O Hf O Hf O O O O O O O O O O Hf O O Hf O Hf O O O Po Ce O Po Ce O O O O O Po Po O O O O Ce O O Ce O O O", "tags": "001001101000110110010000100110111011001001111000011011011100100101110101111211211112112222121222212212221121211121221122111221112212122211222112111111111111111111111111", "positions_angstrom": [[9.808, 4.388, 6.275], [6.827, 3.411, 8.069], [7.169, 4.269, 13.462], [0.954, 9.727, 6.723], [6.502, 7.398, 5.727], [4.876, 6.825, 10.18], [3.034, 4.519, 9.496], [2.878, 5.903, 8.631], [8.533, 7.477, 10.076], [0.759, 0.532, 5.737], [5.803, 4.938, 6.279], [9.678, 7.114, 7.731], [6.34, 4.045, 10.754], [4.33, 0.172, 11.574], [9.866, 4.404, 7.89], [3.019, 8.387, 9.353], [10.226, 1.113, 12.171], [4.779, 7.23, 7.564], [6.358, 0.833, 6.711], [9.295, 1.724, 10.986], [8.28, 4.0, 5.881], [10.03, 7.358, 6.167], [0.396, 3.266, 5.782], [7.738, 0.859, 7.609], [2.6, 9.88, 16.215], [0.888, 8.255, 6.041], [6.811, 3.658, 6.473], [9.908, 6.89, 10.755], [1.939, 9.845, 11.241], [4.859, 0.7, 7.427], [0.041, 4.132, 9.333], [0.415, 8.153, 14.19], [5.727, 2.156, 12.549], [3.263, 0.778, 7.861], [5.83, 3.221, 9.402], [2.354, 3.788, 17.071], [3.914, 7.117, 8.907], [10.159, 9.804, 7.745], [5.765, 0.923, 11.461], [6.037, 6.415, 6.922], [4.265, 3.652, 8.888], [0.715, 3.057, 13.63], [5.865, 1.662, 9.97], [1.624, 3.794, 9.292], [4.066, 6.316, 11.531], [0.844, 1.93, 6.588], [7.196, 6.24, 8.081], [6.655, 10.052, 5.73], [10.175, 5.834, 5.601], [2.268, 1.826, 11.846], [10.27, 5.447, 10.215], [2.39, 1.992, 7.15], [0.59, 7.891, 10.362], [2.906, 0.622, 10.988], [7.415, 8.677, 6.124], [7.292, 10.451, 15.693], [9.928, 2.945, 10.19], [3.071, 0.982, 9.441], [9.21, 0.554, 8.256], [8.287, 7.394, 8.499], [1.087, 1.646, 12.951], [6.299, 2.237, 5.866], [8.869, 8.301, 5.48], [2.08, 8.353, 10.673], [10.222, 1.77, 7.787], [2.61, 7.352, 15.724], [8.048, 2.334, 11.776], [6.83, 3.339, 12.205], [7.6, 8.695, 7.766], [9.032, 0.563, 9.869], [2.43, 9.941, 7.391], [9.647, 7.189, 13.89], [7.985, 5.663, 18.788], [9.684, 5.587, 20.809], [6.02, 2.61, 20.213], [6.244, 9.068, 24.509], [9.743, 9.607, 18.321], [6.237, 7.755, 20.042], [2.745, 9.071, 24.511], [4.872, 0.815, 18.274], [5.23, 8.441, 16.923], [7.883, 4.602, 15.408], [8.157, 2.414, 15.221], [4.49, 6.665, 22.507], [3.037, 2.446, 19.364], [6.346, 5.457, 20.884], [4.488, 2.668, 24.083], [9.742, 6.629, 24.468], [0.992, 9.39, 22.698], [2.742, 3.816, 24.52], [4.209, 1.834, 15.817], [6.239, 1.375, 24.454], [1.117, 8.514, 18.33], [2.742, 0.005, 22.978], [0.984, 1.42, 22.498], [6.244, 0.006, 22.981], [4.488, 1.415, 22.497], [3.372, 4.909, 11.066], [9.743, 0.009, 22.984], [9.744, 9.073, 24.516], [3.063, 6.599, 18.661], [4.493, 9.388, 22.692], [7.992, 1.419, 22.502], [4.494, 7.922, 24.088], [1.086, 1.462, 20.304], [7.9, 1.408, 20.34], [0.989, 2.667, 24.088], [2.554, 4.486, 19.02], [6.237, 3.816, 24.511], [2.955, 8.213, 17.537], [8.041, 6.843, 20.414], [9.733, 4.513, 18.928], [7.995, 7.922, 24.088], [10.022, 9.954, 16.341], [6.24, 5.256, 22.987], [2.741, 5.257, 22.993], [4.332, 6.797, 20.318], [9.566, 4.294, 16.82], [0.993, 7.924, 24.093], [9.74, 1.377, 24.458], [8.214, 0.492, 18.616], [2.732, 0.387, 20.897], [8.112, 8.47, 17.498], [9.742, 5.259, 22.994], [7.995, 6.668, 22.506], [6.471, 4.253, 19.129], [0.838, 0.613, 18.548], [6.221, 0.142, 20.794], [7.993, 4.142, 22.701], [7.996, 9.39, 22.695], [2.738, 5.343, 20.885], [2.742, 6.628, 24.464], [9.767, 0.572, 20.825], [2.738, 1.374, 24.449], [0.991, 4.143, 22.706], [6.245, 6.626, 24.458], [6.969, 8.214, 15.864], [8.305, 8.162, 14.098], [4.487, 4.139, 22.696], [7.99, 2.67, 24.088], [9.739, 3.818, 24.52], [4.476, 1.3, 20.272], [0.717, 3.34, 19.726], [0.988, 6.67, 22.51], [4.141, 8.846, 19.201], [6.042, 9.352, 18.673], [1.06, 7.241, 20.243], [4.61, 4.863, 19.049], [2.34, 8.892, 14.411], [9.406, 0.721, 14.995], [9.503, 5.795, 14.683], [0.589, 2.122, 16.117], [6.942, 6.258, 15.739], [6.709, 3.697, 17.078], [9.599, 6.85, 12.31], [0.817, 4.07, 15.613], [6.597, 8.176, 12.559], [0.843, 5.642, 18.641], [9.398, 8.27, 19.944], [8.373, 3.177, 19.612], [5.104, 6.505, 12.712], [6.241, 1.657, 16.347], [2.775, 7.932, 20.979], [6.792, 10.192, 11.75], [2.608, 1.458, 17.103], [2.798, 7.374, 11.771], [1.293, 0.449, 14.036], [5.697, 8.762, 14.18]]}, "structure_after_r2SCAN": {"cell_angstrom": [10.5, 10.5, 30.0], "elements": "Si O O Si O O Si O O O O O O O O O O O Si Si O Si O O O O Si Si O O Si O O Si Si O Si O Si Si O O O O Si Si O O O O O O O Si Si O O O Si Si Si O O Si O O O Si O O O Si O O O O Hf O O O O Hf O O O O Hf O O O O O O Hf O Hf O O Hf O O O O Hf Hf Hf Hf Hf O Hf Hf Hf Hf O Hf Hf Hf O Hf O O O O Hf O Hf O O O O O O O O O O Hf O O Hf O Hf O O O Po Ce O Po Ce O O O O O Po Po O O O O Ce O O Ce O O O", "tags": "001001101000110110010000100110111011001001111000011011011100100101110101111211211112112222121222212212221121211121221122111221112212122211222112111111111111111111111111", "positions_angstrom": [[9.808, 4.388, 6.275], [6.827, 3.411, 8.069], [7.12, 4.485, 13.273], [0.954, 9.727, 6.723], [6.502, 7.398, 5.727], [4.832, 6.823, 10.202], [3.017, 4.504, 9.473], [2.878, 5.903, 8.631], [8.519, 7.468, 10.072], [0.759, 0.532, 5.737], [5.803, 4.938, 6.279], [9.678, 7.114, 7.731], [6.339, 4.108, 10.668], [4.361, 0.217, 11.554], [9.866, 4.404, 7.89], [3.012, 8.394, 9.335], [10.243, 1.337, 12.224], [4.779, 7.23, 7.564], [6.358, 0.833, 6.711], [9.295, 1.823, 10.992], [8.28, 4.0, 5.881], [10.03, 7.358, 6.167], [0.396, 3.266, 5.782], [7.738, 0.859, 7.609], [2.354, 9.891, 16.022], [0.888, 8.255, 6.041], [6.811, 3.658, 6.473], [9.93, 6.936, 10.725], [1.986, 9.861, 11.274], [4.859, 0.7, 7.427], [0.069, 4.182, 9.317], [0.014, 8.481, 14.008], [5.679, 2.277, 12.501], [3.263, 0.778, 7.861], [5.822, 3.24, 9.374], [1.853, 3.865, 16.701], [3.914, 7.117, 8.907], [10.159, 9.804, 7.745], [5.783, 1.005, 11.455], [6.037, 6.415, 6.922], [4.265, 3.652, 8.888], [0.989, 3.428, 13.459], [5.87, 1.696, 9.945], [1.626, 3.755, 9.232], [3.991, 6.27, 11.543], [0.844, 1.93, 6.588], [7.196, 6.24, 8.081], [6.655, 10.052, 5.73], [10.175, 5.834, 5.601], [2.28, 1.888, 11.787], [10.432, 5.556, 10.13], [2.39, 1.992, 7.15], [0.532, 8.038, 10.355], [2.92, 0.657, 10.997], [7.415, 8.677, 6.124], [6.848, 10.537, 15.428], [9.863, 3.077, 10.205], [3.07, 0.971, 9.436], [9.21, 0.554, 8.256], [8.287, 7.394, 8.499], [1.145, 1.901, 12.972], [6.299, 2.237, 5.866], [8.869, 8.301, 5.48], [2.061, 8.382, 10.647], [10.222, 1.77, 7.787], [2.241, 7.374, 15.478], [8.008, 2.381, 11.772], [6.798, 3.445, 12.13], [7.6, 8.695, 7.766], [9.082, 0.632, 9.883], [2.43, 9.941, 7.391], [9.362, 7.358, 13.756], [7.555, 5.671, 18.516], [9.266, 5.606, 20.504], [5.618, 2.615, 20.007], [5.842, 9.076, 24.198], [9.339, 9.576, 17.963], [5.797, 7.789, 19.752], [2.344, 9.079, 24.199], [4.852, 0.925, 17.943], [4.841, 8.461, 16.653], [7.476, 4.718, 15.334], [7.598, 2.527, 14.948], [4.089, 6.673, 22.195], [2.624, 2.366, 18.886], [5.902, 5.465, 20.571], [4.087, 2.676, 23.771], [9.34, 6.637, 24.156], [0.591, 9.398, 22.386], [2.341, 3.824, 24.209], [3.602, 1.929, 15.526], [5.838, 1.383, 24.142], [0.765, 8.575, 18.069], [2.341, 0.013, 22.666], [0.583, 1.428, 22.186], [5.843, 0.014, 22.669], [4.087, 1.423, 22.186], [3.318, 4.873, 11.042], [9.342, 0.017, 22.672], [9.342, 9.081, 24.204], [2.751, 6.624, 18.386], [4.092, 9.396, 22.38], [7.591, 1.427, 22.19], [4.093, 7.93, 23.776], [0.698, 1.473, 19.996], [7.509, 1.41, 20.058], [0.588, 2.675, 23.776], [2.181, 4.465, 18.702], [5.836, 3.824, 24.199], [2.654, 8.27, 17.341], [7.596, 6.867, 20.12], [9.343, 4.546, 18.698], [7.594, 7.93, 23.777], [9.715, 10.227, 16.033], [5.839, 5.264, 22.675], [2.34, 5.265, 22.682], [3.967, 6.774, 20.069], [9.116, 4.424, 16.608], [0.592, 7.932, 23.781], [9.339, 1.385, 24.147], [7.816, 0.372, 18.405], [2.332, 0.43, 20.58], [7.847, 8.491, 17.044], [9.341, 5.267, 22.682], [7.594, 6.676, 22.194], [6.063, 4.226, 18.867], [0.374, 0.697, 18.187], [5.825, 0.111, 20.436], [7.592, 4.15, 22.389], [7.595, 9.398, 22.384], [2.366, 5.319, 20.563], [2.341, 6.636, 24.152], [9.391, 0.592, 20.519], [2.337, 1.382, 24.137], [0.59, 4.151, 22.394], [5.844, 6.634, 24.147], [6.502, 8.292, 15.589], [7.944, 8.262, 13.734], [4.086, 4.147, 22.384], [7.589, 2.678, 23.776], [9.338, 3.826, 24.208], [4.07, 1.288, 19.884], [0.349, 3.358, 19.446], [0.587, 6.678, 22.198], [3.734, 9.17, 18.878], [5.717, 9.459, 18.401], [0.674, 7.26, 19.953], [4.203, 4.769, 18.7], [2.034, 8.948, 14.25], [8.82, 0.851, 14.677], [9.16, 6.079, 14.684], [-0.12, 2.392, 15.674], [6.472, 6.359, 15.42], [6.226, 3.787, 16.783], [9.616, 6.783, 12.265], [0.386, 4.375, 15.356], [6.316, 8.267, 12.337], [0.473, 5.657, 18.331], [8.975, 8.247, 19.598], [7.972, 3.122, 19.2], [5.024, 6.441, 12.71], [5.602, 1.766, 15.949], [2.436, 7.946, 20.663], [6.842, 10.331, 11.792], [1.733, 1.491, 16.534], [2.714, 7.342, 11.722], [1.36, 0.779, 14.121], [5.299, 8.888, 13.855]]}, "run_times": ["melt and quench of 2 cells with the learned potential PET-MAD, 64 runs (168 atoms): 2,161 to 6,933 s each on 4 vCPUs (AMD EPYC, Intel Xeon).", "r²SCAN relaxation, 127 runs (168 atoms): 713 to 6,654 s each on 16 vCPUs (AMD EPYC, Intel Xeon).", "HSE06 single point, 4 runs (168 atoms): 959 to 1,657 s each on 16 vCPUs (AMD EPYC, Intel Xeon).", "r²SCAN relaxation, with no result as it passed its time limit: 21,604 s on 16 vCPUs (Intel Xeon)."]}